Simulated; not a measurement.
{"capacitor": "A film of wurtzite Al₀.₆₇Sc₀.₃₃N (0001), 8 cation planes thick, at the polar bulk's lattice, between Pt(111) electrodes, with In in place of all the outermost cations at the top face", "model": "It's a periodic stack at 0 K, which starts as one domain with abrupt, coherent interfaces, though the search may move their outermost anions. One slab of the electrode joins the film's top to the next image's bottom, which shorts the capacitor. The cell's area is 27.6 Å², each plane has 3 of the film's cations, and the electrodes are strained onto it. The alloy is one ordered arrangement, with the same composition in every layer, and its rarer cations in zigzag chains of neighbours across the film, so its gap can differ from a random alloy's. Unless a change is named, the film starts stoichiometric, in whole bilayers. Polarisation is counted from the flat, layered form's, so it points to the metal-polar face.", "method": "Plane-wave PAW DFT in VASP 6.6.1 at 520 eV, with 6 irreducible k-points, Gaussian smearing of 0.15 eV and no spin. For each face the learned potential PET-MAD proposed structures, from a basin-hopping search of the registry and the outermost atoms' places, at one orientation of the electrode. Where it found several low ones, they were ranked by three DFT steps each, in a film of 6 cation planes whose middle was held as in the bulk. The whole stack's atoms and its third cell vector were then relaxed in r²SCAN+rVV10, with PET-MAD proposing the steps. Every other method is a single point on that structure. A barrier is the distance from the Fermi level to the film's band edge, extrapolated to its outermost cations along the straight line of the electrostatic potential at its middle's atoms, whose slope is the field. In a polar (001) fluorite that line is fitted with a tail from each face, which falls to 31% a plane, so its field is the one that the middle would have without the faces' distortions. r²SCAN+rVV10's edges are those of a crystal that repeats the film's middle, on a Γ-centred mesh and without spin–orbit coupling. Each other method's edges are those, moved by its difference from r²SCAN+rVV10 in the bulk. r²SCAN+rVV10, PBEsol, LDA and RPBE, whose gaps are too small, are each self-consistent in the whole stack. The values with HSE06's edges keep r²SCAN+rVV10's potential and Fermi level in the stack. The polarisation is the Berry phase of the crystal that repeats the middle, and the displacement field adds the electrons' response to the film's field, by PBEsol's optical permittivity. A layer's offset is null where it lacks a fifth or more of the bulk's anions. A contact is a pair within 1.2 times the sum of its covalent radii, and isn't a bond where anions lie between two metals.", "known_errors": "These ideal interfaces miss our marks against measured ones, which are rough, oxidised and full of defects. Our 52 barriers with HSE06's edges are a mean of 0.6 eV (28%) off, counting three that we couldn't calculate as wholly wrong, and their changes between electrodes 0.47 eV (94%), with 71% of signs right. In GaN the Fermi level always came out too near the valence band, by up to 1.2 eV. In our own tests, HSE06 in the whole stack differed from its edges alone by a mean of 0.15 eV, and by up to 0.7 (25%). An electrode twice as thick moved two stacks' barriers by up to 0.07 eV (3%), and Quantum ESPRESSO matched VASP's PBEsol barriers to a mean of 0.01 eV (under 1%). The barriers' changes on switching also miss our mark. Eight are a mean of 0.7 eV (130%) from measured ones, which is worse than guessing no change. SrRuO₃'s screening length on BaTiO₃ is 2.1 and 3.4 times two measured ones. An electrode twice as thick moved two stacks' changes by 0.05 eV (14 and 10%). The four built-in voltages that we checked against measurements were a mean of 1.3 V (about 190%) off, and two had the wrong sign. These energies have no measured values to be checked against. Faces of nearly the same energy can have very different barriers, and the search can miss a lower one. Between HfO₂, Hf₀.₅Zr₀.₅O₂ and ZrO₂ on one electrode, beyond the usual shift between those films, 30% of the barriers differed by over 0.25 eV (14% of their mean), and the worst by 2.5 eV, which can reverse the change on switching. So such a difference may come from the face that was found, and not from the film or electrode.", "numerical_checks": {"polarised_upwards": "The relaxation took 5 DFT points, and left a largest force of 0.024 eV/Å. A single point with spin ended with moments of up to 0.20 µB, on Pt, and an energy 0.013 eV a cell lower. A finer k-mesh moves PBEsol's barriers by up to 0.013 eV (0.5% of its gap), and the voltage across the film from 1.208 to 1.207 V (by 0%). Spin moves r²SCAN+rVV10's barriers by up to 0.009 eV (0.3% of its gap), and the voltage across the film from 1.356 to 1.371 V (by 1%).", "polarised_downwards": "The relaxation took 5 DFT points, and left a largest force of 0.019 eV/Å. A single point with spin ended with moments of up to 0.36 µB, on Pt, and an energy 0.041 eV a cell lower. A finer k-mesh moves PBEsol's barriers by up to 0.006 eV (0.2% of its gap), and the voltage across the film from 0.383 to 0.387 V (by 1%). Spin moves r²SCAN+rVV10's barriers by up to 0.003 eV (0.1% of its gap), and the voltage across the film from 0.468 to 0.468 V (by 0%)."}, "doubts": ["Some of these results are doubtful; see the notes after them."], "the_film's_bulk": {"lattice": "stress-free", "atoms_in_its_cell": 12, "that_cell's_r²SCAN+rVV10_edges_A": [5.636, 5.657, 4.96], "angles_deg": [90.0, 90.0, 119.9], "gaps_eV": {"r²SCAN+rVV10": 3.28, "PBEsol": 2.8, "LDA": 2.75, "RPBE": 2.94, "TASK": 3.93, "HSE06": 4.2}, "the_polar_phase's_r²SCAN+rVV10_polarisation_across_the_film_uC_per_cm2": 106.3, "its_PBEsol_optical_permittivity": 5.7}, "the_electrodes": {"crystal": "fcc Pt", "face": "Pt(111)", "r²SCAN+rVV10_bulk_a_b_c_A": [3.935, 3.935, 3.935], "principal_strains_to_fit_the_film_percent": [1.8, 1.3], "atomic_planes": 5, "atoms_in_its_first_plane": {"Pt": 4}}, "on_switching": {"about": "Each polarity has its own lowest interfaces, so these include any change in their bonding or registry, which a real electrode may not follow. The effective screening length is ε₀ times the barrier's change over the displacement field's, and is negative where that bonding outweighs the imperfect screening.", "the_bottom_electrode": {"electron_barrier_with_the_polarisation_pointing_away_less_towards_it_eV": {"r²SCAN+rVV10": -0.05, "PBEsol": -0.04, "LDA": -0.02, "RPBE": -0.03, "the_methods_agree_in_sign": "too close to tell", "PBEsol_on_a_finer_k-mesh": -0.05, "r²SCAN+rVV10_with_spin": -0.06}, "r²SCAN+rVV10_effective_screening_length_A": -0.002}, "the_top_electrode": {"electron_barrier_with_the_polarisation_pointing_away_less_towards_it_eV": {"r²SCAN+rVV10": -0.84, "PBEsol": -0.79, "LDA": -0.78, "RPBE": -0.78, "the_methods_agree_in_sign": "yes", "PBEsol_on_a_finer_k-mesh": -0.77, "r²SCAN+rVV10_with_spin": -0.84}, "r²SCAN+rVV10_effective_screening_length_A": -0.034}, "built-in_voltage_as_the_top's_electron_barrier_less_the_bottom's_interpolated_to_no_displacement_field_V": {"r²SCAN+rVV10": 0.88, "PBEsol": 0.77, "LDA": 0.77, "RPBE": 0.8, "the_methods_agree_in_sign": "yes"}, "mean_of_the_two_electron_barriers_upwards_less_downwards_eV": {"r²SCAN+rVV10": 0.4, "PBEsol": 0.38, "LDA": 0.38, "RPBE": 0.37, "the_methods_agree_in_sign": "yes"}, "energy_polarised_upwards_less_downwards_J_per_m2": {"r²SCAN+rVV10": -1.69, "PBEsol": -1.5, "LDA": -1.57, "RPBE": -1.42, "the_methods_agree_in_sign": "yes", "PBEsol_on_a_finer_k-mesh": -1.5, "r²SCAN+rVV10_with_spin": -1.67}, "r²SCAN+rVV10_voltage_on_the_top_electrode_that_would_make_both_equally_stable_to_first_order_V": 0.77}, "what_the_change_does": {"about": "These are against the same capacitor with no change. The changed face was searched afresh, so they include any change in its reconstruction or registry, which can outweigh a small change's own effect.", "without_the_change": "It stays polar, with 102% of the bulk's polarisation across its middle.", "polarised_upwards": {"outcome": "It stays polar, with 106% of the bulk's polarisation across its middle.", "shift_of_the_top's_electron_barrier_eV": {"r²SCAN+rVV10": 1.14, "PBEsol": 1.0, "LDA": 1.01, "RPBE": 1.03, "the_methods_agree_in_sign": "yes"}}, "polarised_downwards": {"outcome": "It stays polar, with 97% of the bulk's polarisation across its middle.", "shift_of_the_top's_electron_barrier_eV": {"r²SCAN+rVV10": 0.65, "PBEsol": 0.54, "LDA": 0.54, "RPBE": 0.57, "the_methods_agree_in_sign": "yes"}}}, "polarised_upwards": {"outcome": "It stays polar, with 106% of the bulk's polarisation across its middle.", "between_the_outermost_cation_planes_A": 17.89, "barriers_at_the_bottom_and_top_eV": {"HSE06's edges on r²SCAN+rVV10's line-up": {"for_electrons": [2.34, 3.7], "for_holes": [2.01, 0.65]}, "r²SCAN+rVV10": {"for_electrons": [2.0, 3.36], "for_holes": [1.43, 0.08]}, "PBEsol": {"for_electrons": [1.67, 2.88], "for_holes": [1.28, 0.07]}, "LDA": {"for_electrons": [1.64, 2.83], "for_holes": [1.26, 0.07]}, "RPBE": {"for_electrons": [1.78, 3.01], "for_holes": [1.31, 0.08]}, "PBEsol_on_a_finer_k-mesh": {"for_electrons": [1.66, 2.87], "for_holes": [1.29, 0.08]}, "r²SCAN+rVV10_with_spin": {"for_electrons": [2.0, 3.37], "for_holes": [1.44, 0.07]}}, "upward_field_in_the_film_MV_per_cm": {"r²SCAN+rVV10": 7.6, "PBEsol": 6.8, "LDA": 6.7, "RPBE": 6.9}, "r²SCAN+rVV10_in_the_middle": {"upward_polarisation_of_its_structure_at_no_field_uC_per_cm2": 112.8, "upward_displacement_field_uC_per_cm2": 116.6, "strain_across_the_film_percent": 0.8}, "r²SCAN+rVV10_cation_planes_from_the_bottom": {"height_A": [0.0, 2.53, 5.03, 7.54, 10.04, 12.53, 15.02, 17.89], "cations'_offset_above_their_layer's_anions_A": [0.47, 0.55, 0.55, 0.54, 0.54, 0.53, 0.54, 0.91], "that_offset_in_the_bulk_A": [0.5, 0.5, 0.5, 0.5, 0.5, 0.5, 0.5, 0.5], "states_at_the_Fermi_level_per_eV_and_cation": [0.021, 0.0023, 0.00037, 0.00024, 0.00082, 0.0023, 0.013, 0.11], "cations'_mean_Bader_charge_e": [2.23, 2.22, 2.22, 2.23, 2.23, 2.22, 2.23, 1.4]}, "r²SCAN+rVV10_interfaces": {"bottom": {"outermost_cations_to_the_electrode's_first_plane_A": 2.59, "that_plane's_buckling_A": 0.38, "outermost_non-metals'_heights_beyond_those_cations_A": {"N": [0.36, 0.52, 0.52]}, "contacts_from_the_film_to_the_electrode": [{"pair": "N–Pt", "per_nm2": 10.9, "shortest_and_mean_A": [2.08, 2.11]}, {"pair": "Sc–Pt", "per_nm2": 14.5, "shortest_and_mean_A": [2.68, 3.33]}, {"pair": "Al–Pt", "per_nm2": 18.1, "shortest_and_mean_A": [3.03, 3.06]}], "Bader_charge_of_the_electrode's_nearer_half_e_per_nm2": 0.75, "outermost_non-metals'_mean_Bader_charges_e": {"N": -1.8}, "search": "PET-MAD relaxed 192 structures, and DFT tried 4. In J/m² over the chosen one they had 0.00, 0.01, 0.24, 0.23 in r²SCAN+rVV10, roughly, and 0.00, 0.07, 0.19, 0.21 on PET-MAD."}, "top": {"outermost_cations_to_the_electrode's_first_plane_A": 2.47, "that_plane's_buckling_A": 0.06, "outermost_non-metals'_heights_beyond_those_cations_A": {"N": [-0.94, -0.94, -0.86]}, "contacts_from_the_film_to_the_electrode": [{"pair": "In–Pt", "per_nm2": 25.3, "shortest_and_mean_A": [2.7, 2.84]}], "Bader_charge_of_the_electrode's_nearer_half_e_per_nm2": -3.47, "outermost_non-metals'_mean_Bader_charges_e": {"N": -1.6}, "search": "PET-MAD relaxed 192 structures, and DFT tried 3. In J/m² over the chosen one they had 0.00, 0.01, 0.02 in r²SCAN+rVV10, roughly, and 0.00, 0.03, 0.07 on PET-MAD."}}, "r²SCAN+rVV10_structure": {"formula": "N24Sc7Al14In3Pt20", "cell_A": [[5.636, 0.0, 0.0], [-2.818, 4.905, 0.0], [0.55, -0.838, 31.945]], "atoms_x_y_z_A": "Pt 2.84 3.25 -4.88; Pt 4.14 0.82 -4.87; Pt 1.40 0.90 -4.86; Pt -0.02 3.30 -4.81; Pt 5.61 0.01 -2.84; Pt -1.34 2.33 -2.53; Pt 1.48 2.59 -2.53; Pt -0.19 4.90 -2.46; N -1.06 1.87 -0.52; N 1.76 3.07 -0.52; N 2.12 0.01 -0.36; Sc 5.60 0.01 -0.16; Al 0.02 3.25 0.08; Al 2.84 1.68 0.08; N 0.09 3.14 1.95; N 2.91 1.79 1.95; N 5.50 0.01 2.04; Sc 1.93 0.01 2.50; Al -0.94 1.68 2.54; Al 1.88 3.25 2.54; N -1.01 1.78 4.42; N 1.81 3.15 4.42; N 2.03 0.01 4.62; Sc 5.58 0.01 5.01; Al 0.03 3.23 5.05; Al 2.84 1.70 5.05; N 0.11 3.14 6.92; N 2.92 1.79 6.92; N 5.51 0.01 7.13; Sc 1.97 0.01 7.49; Al -0.94 1.70 7.56; Al 1.88 3.23 7.56; N -1.01 1.80 9.42; N 1.80 3.13 9.43; N 2.04 0.01 9.63; Sc 5.58 0.01 9.99; Al 0.03 3.23 10.06; Al 2.85 1.70 10.06; N 0.11 3.12 11.93; N 2.93 1.81 11.93; N 5.50 0.01 12.13; Sc 1.97 0.01 12.44; Al -0.94 1.70 12.57; Al 1.88 3.23 12.57; N -1.01 1.81 14.45; N 1.81 3.13 14.45; N 2.07 0.01 14.53; Sc 5.62 0.01 14.94; Al 0.03 3.26 15.05; Al 2.85 1.67 15.05; N 0.04 3.23 16.95; N 2.86 1.70 16.95; N 5.58 0.01 17.02; In 1.91 0.01 17.69; In -0.93 1.66 17.98; In 1.89 3.26 17.99; Pt 0.50 2.43 20.33; Pt 3.33 2.46 20.34; Pt 1.89 4.90 20.35; Pt -0.91 4.90 20.39; Pt -0.90 1.63 22.62; Pt 1.91 1.64 22.64; Pt 0.50 4.07 22.64; Pt -2.33 4.08 22.64; Pt -0.89 3.27 24.86; Pt 3.33 0.81 24.86; Pt 0.51 0.82 24.87; Pt 1.92 3.26 24.87"}}, "polarised_downwards": {"outcome": "It stays polar, with 97% of the bulk's polarisation across its middle.", "between_the_outermost_cation_planes_A": 17.58, "barriers_at_the_bottom_and_top_eV": {"HSE06's edges on r²SCAN+rVV10's line-up": {"for_electrons": [2.39, 2.86], "for_holes": [1.69, 1.23]}, "r²SCAN+rVV10": {"for_electrons": [2.05, 2.52], "for_holes": [1.12, 0.65]}, "PBEsol": {"for_electrons": [1.71, 2.09], "for_holes": [0.97, 0.59]}, "LDA": {"for_electrons": [1.66, 2.06], "for_holes": [0.98, 0.58]}, "RPBE": {"for_electrons": [1.81, 2.23], "for_holes": [1.01, 0.6]}, "PBEsol_on_a_finer_k-mesh": {"for_electrons": [1.71, 2.1], "for_holes": [0.97, 0.58]}, "r²SCAN+rVV10_with_spin": {"for_electrons": [2.05, 2.52], "for_holes": [1.12, 0.65]}}, "upward_field_in_the_film_MV_per_cm": {"r²SCAN+rVV10": 2.7, "PBEsol": 2.2, "LDA": 2.3, "RPBE": 2.4}, "r²SCAN+rVV10_in_the_middle": {"upward_polarisation_of_its_structure_at_no_field_uC_per_cm2": -103.2, "upward_displacement_field_uC_per_cm2": -101.9, "strain_across_the_film_percent": -0.3}, "r²SCAN+rVV10_cation_planes_from_the_bottom": {"height_A": [0.0, 2.52, 4.99, 7.46, 9.93, 12.41, 14.91, 17.58], "cations'_offset_above_their_layer's_anions_A": [-0.54, -0.49, -0.48, -0.49, -0.49, -0.48, -0.44, -0.94], "that_offset_in_the_bulk_A": [-0.5, -0.5, -0.5, -0.5, -0.5, -0.5, -0.5, -0.5], "states_at_the_Fermi_level_per_eV_and_cation": [0.018, 0.011, 0.00098, 0.00058, 0.00065, 0.0037, 0.013, 0.18], "cations'_mean_Bader_charge_e": [2.19, 2.23, 2.23, 2.23, 2.23, 2.23, 2.24, 1.25]}, "r²SCAN+rVV10_interfaces": {"bottom": {"outermost_cations_to_the_electrode's_first_plane_A": 2.41, "that_plane's_buckling_A": 0.13, "outermost_non-metals'_heights_beyond_those_cations_A": {"N": [-0.6, -0.6, -0.42]}, "contacts_from_the_film_to_the_electrode": [{"pair": "Al–Pt", "per_nm2": 10.9, "shortest_and_mean_A": [2.52, 2.69]}, {"pair": "Sc–Pt", "per_nm2": 14.5, "shortest_and_mean_A": [2.69, 3.15]}], "Bader_charge_of_the_electrode's_nearer_half_e_per_nm2": -5.11, "outermost_non-metals'_mean_Bader_charges_e": {"N": -2.17}, "search": "PET-MAD relaxed 192 structures, and DFT tried 4. In J/m² over the chosen one they had 0.00, 0.02, 0.01, 0.26 in r²SCAN+rVV10, roughly, and 0.00, 0.01, 0.03, 0.30 on PET-MAD."}, "top": {"outermost_cations_to_the_electrode's_first_plane_A": 3.07, "that_plane's_buckling_A": 0.11, "outermost_non-metals'_heights_beyond_those_cations_A": {"N": [-0.18, 0.94, 2.06]}, "contacts_from_the_film_to_the_electrode": [{"pair": "N–Pt", "per_nm2": 14.5, "shortest_and_mean_A": [1.97, 2.01]}, {"pair": "In–Pt", "per_nm2": 7.2, "shortest_and_mean_A": [3.06, 3.13]}], "this_face_has_reacted": "The electrode took 1 of the film's N in each cell, against 3 of its cations in a plane.", "Bader_charge_of_the_electrode's_nearer_half_e_per_nm2": 1.99, "outermost_non-metals'_mean_Bader_charges_e": {"N": -1.19}, "search": "PET-MAD relaxed 192 structures, and DFT tried 4. In J/m² over the chosen one they had 0.15, 0.02, 0.25, 0.00 in r²SCAN+rVV10, roughly, and -0.18, -0.03, -0.00, 0.00 on PET-MAD."}}, "r²SCAN+rVV10_structure": {"formula": "N24In3Al14Sc7Pt20", "cell_A": [[5.636, 0.0, 0.0], [-2.818, 4.905, 0.0], [-0.447, -2.119, 32.114]], "atoms_x_y_z_A": "Pt -1.56 3.98 -6.95; Pt 1.26 3.97 -6.94; Pt -0.17 1.52 -6.94; Pt 2.67 1.53 -6.92; Pt -0.16 3.15 -4.72; Pt 4.08 0.71 -4.70; Pt 2.67 3.17 -4.70; Pt 1.23 0.71 -4.69; Pt -0.17 4.79 -2.48; Pt 4.06 2.35 -2.40; Pt 1.24 2.34 -2.40; Pt 2.66 4.79 -2.35; Al 3.74 3.23 -0.02; Sc 3.67 0.00 0.01; Al 0.91 1.68 0.01; N -2.69 4.90 0.42; N 2.70 1.78 0.60; N -0.12 3.13 0.60; Al 2.77 1.67 2.48; Al -0.05 3.23 2.48; Sc -2.80 4.90 2.60; N 3.57 0.00 2.90; N 3.81 3.12 3.07; N 0.99 1.78 3.07; Al 3.73 3.22 4.95; Al 0.91 1.68 4.95; Sc 3.65 0.00 5.08; N 0.11 0.00 5.34; N 2.69 1.79 5.55; N -0.13 3.12 5.55; Al 2.77 1.69 7.43; Al -0.05 3.22 7.43; Sc 0.04 0.00 7.53; N 0.76 4.90 7.80; N 3.81 3.12 8.02; N 0.99 1.78 8.02; Al 3.73 3.23 9.91; Al 0.92 1.68 9.91; Sc 0.84 4.90 9.98; N -2.71 4.90 10.30; N 2.70 1.77 10.48; N -0.12 3.13 10.48; Al 2.77 1.66 12.37; Al -0.05 3.24 12.37; Sc -2.82 4.90 12.51; N 0.74 4.90 12.82; N 0.99 1.79 12.93; N 3.81 3.11 12.94; Al 0.92 1.69 14.79; Al 3.73 3.21 14.81; Sc 0.84 4.90 15.13; N -2.64 4.90 15.15; N -0.17 3.05 15.44; N 2.65 1.85 15.46; N 0.99 4.87 17.41; In 0.21 0.10 17.43; In 0.03 3.05 17.64; In 2.67 1.67 17.69; N -1.90 3.32 18.52; N 0.77 1.88 19.64; Pt -1.99 3.47 20.59; Pt 2.27 1.01 20.65; Pt 5.00 0.99 20.69; Pt 0.82 3.56 20.71; Pt 3.62 0.23 22.90; Pt 2.23 2.68 22.96; Pt 0.81 0.19 22.96; Pt -0.60 2.68 22.98"}}, "notes_on_the_results": {"doubts": ["With the film polarised upwards, in r²SCAN+rVV10 a band edge at a face is within 0.3 eV of the Fermi level or past it, so carriers may spill into the film and screen it more than they would with the true gap.", "With the film polarised downwards, the top face reacted in the search and isn't abrupt, as the electrode took 1 of the film's N in each cell, against 3 of its cations in a plane."]}, "run_times": ["r²SCAN+rVV10 relaxation of the film's bulk crystal in VASP (12 atoms): 1,844 s on 32 vCPUs (AMD EPYC).", "r²SCAN+rVV10, PBEsol, LDA, RPBE, TASK band edges of the film's bulk crystal in VASP (12 atoms): 82 s on 32 vCPUs (Intel Xeon).", "HSE06 band edges of the film's bulk crystal in VASP (12 atoms): 927 s on 32 vCPUs (AMD EPYC).", "r²SCAN+rVV10 Berry phases and PBEsol optical permittivity of the film's bulk crystal in VASP (12 atoms): 672 s on 32 vCPUs (AMD EPYC).", "r²SCAN+rVV10 relaxation of an electrode's bulk crystal in VASP (4 atoms): 309 s on 16 vCPUs (AMD EPYC).", "search for an interface's structure with the learned potential PET-MAD, 4 runs (44 atoms): 200 to 266 s each on 32 vCPUs (AMD EPYC, Intel Xeon).", "first relaxation of a capacitor with the learned potential PET-MAD, 17 runs (56 to 68 atoms): 11 to 25 s each on 8 vCPUs (AMD EPYC, Intel Xeon).", "r²SCAN+rVV10 relaxation of a capacitor in VASP, with steps from PET-MAD, 17 runs (56 to 68 atoms): 566 to 1,422 s each on 32 vCPUs (AMD EPYC, Intel Xeon).", "r²SCAN+rVV10 single point of a capacitor in VASP, with Bader charges by critic2, 3 runs (68 atoms): 475 to 576 s each on 32 vCPUs (AMD EPYC, Intel Xeon).", "PBEsol, LDA, RPBE single points of a capacitor in VASP, 3 runs (68 atoms): 465 to 527 s each on 32 vCPUs (AMD EPYC).", "PBEsol single point of a capacitor in VASP, 3 runs (68 atoms): 264 to 540 s each on 32 vCPUs (AMD EPYC).", "r²SCAN+rVV10 single point of a capacitor with spin in VASP, 3 runs (68 atoms): 959 to 1,258 s each on 32 vCPUs (AMD EPYC).", "single points of a capacitor in VASP, with no result, 2 runs: 486 to 640 s each on 32 vCPUs (AMD EPYC, Intel Xeon).", "r²SCAN+rVV10 band edges and Berry phase of a crystal that repeats the film's middle in VASP, 3 runs (12 atoms): 83 to 129 s each on 32 vCPUs (AMD EPYC).", "TASK single point of a capacitor in VASP (68 atoms): 407 s on 32 vCPUs (AMD EPYC)."]}